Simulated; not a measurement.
{"formula": "LaPd3Rh4O12", "space_group": "Im-3", "property": "relaxed structure and formation energy", "method": {"name": "r²SCAN", "program": "dft", "known_error": "On oxides and halides in our tests, it missed measured formation enthalpies by 0.07 eV per atom and volumes by 1% on average. Its competing phases and elements may have used any of our builds. Put on one zero, their energies agreed within 0.13 meV per atom in nine of ten, but about one magnetic run in fifty ended in another state."}, "notes": ["A learned potential took the relaxation's first steps, and DFT finished it. No distortion of lower symmetry was looked for, except any that an order of spins or orbitals brings, so the crystal may be unstable against one.", "The hull is built from a list of measured and predicted phases of these elements, in the same method. Most of those were relaxed by a learned potential and then loosely by DFT, which in a few left the potential's cell as it was.", "In our tests the cohesive energies of 22 transition metals missed by 0.4 eV per atom on average, and a compound carries its elements' errors in proportion.", "The states at the Fermi level are averaged over about 0.1 eV.", "Our list of phases has no other structure of this formula, so none was compared.", "Without a U, r²SCAN can turn an insulating oxide or halide with moments into a metal.", "r²SCAN can give a metal moments that are too large, or that the real one lacks, and can choose the wrong order."], "caution": "Some of these results are doubtful; see the notes after them.", "structure": {"cell": {"a": 7.57}, "sites": [["La", "2a", 0, 0, 0], ["Pd", "6b", 0, 0.5, 0.5], ["Rh", "8c", 0.25, 0.25, 0.25], ["O", "24g", 0, 0.1737, 0.301]], "relaxed_in": "r²SCAN", "before_relaxation": {"source": "a calculated one from the Alexandria database", "space_group": "Im-3", "cell": {"a": 7.671}, "sites": [["La", "2a", 0, 0, 0], ["Pd", "6b", 0, 0.5, 0.5], ["Rh", "8c", 0.25, 0.25, 0.25], ["O", "24g", 0, 0.1717, 0.2995]]}}, "values": {"formation_energy_eV_per_atom": -1.19, "energy_above_hull_meV_per_atom": 13, "cohesive_energy_eV_per_atom": 4.79, "band_gap_eV": 0.0, "states_at_fermi_level_per_eV_per_atom": 0.5, "unenhanced_sommerfeld_coefficient_mJ_per_K2_per_mol_of_atoms": 1.18, "density_g_per_cm3": 8.13, "volume_Å3_per_atom": 10.85, "magnetic_order": "ferromagnetic", "kind_of_order_is_decided_in_this_method": false, "net_moment_μB_per_formula_unit": 0.82, "dimensions_of_bonding": 3, "is_polar": false, "nearest_neighbours_Å": {"Pd–O": 2.0, "Rh–O": 2.02, "La–O": 2.63}, "neighbours": {"La": "12 O at 2.63 Å [LaO₁₂ icosahedron]", "Pd": "8 O (4 at 2.00 and 4 at 2.89 Å) [PdO₄ square, angles 82 to 98°; 4 more O at 3.36 Å]", "Rh": "6 O at 2.02 Å [RhO₆ octahedron]", "O": "2 Pd at 2.00 and 2.89 Å, 2 Rh at 2.02 Å and 1 La at 2.63 Å"}, "shortest_distances_of_other_pairs_Å": {"La–Rh": 3.28, "Pd–Rh": 3.28, "La–Pd": 3.79, "Pd–Pd": 3.79, "Rh–Rh": 3.79}, "lowest_mixture_of_other_formulas": [{"formula": "RhO2", "space_group": "P4_2/mnm", "share_of_atoms": 0.525, "formation_energy_eV_per_atom": -0.956, "structure_is_from": "the Materials Project"}, {"formula": "La2Pd2O5", "space_group": "P4_2/m", "share_of_atoms": 0.225, "formation_energy_eV_per_atom": -2.401, "structure_is_from": "the Materials Project"}, {"formula": "PdO", "space_group": "P4_2/mmc", "share_of_atoms": 0.15, "formation_energy_eV_per_atom": -0.586, "structure_is_from": "the Materials Project"}, {"formula": "PdRhO2", "space_group": "R-3m", "share_of_atoms": 0.1, "formation_energy_eV_per_atom": -0.736, "structure_is_by_analogy": true}], "energy_above_that_mixture_meV_per_atom": 13}, "notes_on_the_results": {"notes": ["Through its 12 O, La shares faces with 8 Rh, edges with 6 Pd, and corners with 12 Pd. Through its 8 O, Pd shares edges with 2 La, 4 Pd and 8 Rh, and corners with 4 La. Through its 6 O, Rh shares faces with 2 La, edges with 6 Pd, and corners with 6 Rh (Rh–O–Rh 140°).", "The formation energy is relative to double hcp La, fcc Pd (ferromagnetic in r²SCAN, unlike the real metal; the moments lower that metal by about 10 meV per Pd atom), fcc Rh and O₂ molecules.", "The magnetic order is undecided, since the lowest states are too close to rank with confidence.", "Its Fermi level lies about 0.8 eV below a gap of about 0.5 eV, with 3 holes between them for every 20 atoms."]}, "run_times": {"relaxation_and_ground_state": ["The learned potential PET-MAD, first guess at the structure, which DFT may not use (20 atoms): 11 s on 4 vCPUs (Intel Xeon).", "r²SCAN single point, 6 runs (20 atoms): from 8 s (4×4×4 k-mesh, spin-polarised) to 20 s (108 k-points, spin-polarised, light settings) on 4 vCPUs, summing to 88 s.", "r²SCAN single point, 6 runs (spin-polarised): from 7 s (20 atoms, 5×5×5 k-mesh, light settings) to 31 s (40 atoms, 54 k-points, light settings) on 16 vCPUs (Intel Xeon), summing to 95 s.", "r²SCAN relaxation (20 atoms, 6×6×6 k-mesh, spin-polarised, 5 steps): 24 s on 16 vCPUs (Intel Xeon).", "r²SCAN single point with band energies (20 atoms, 8×8×8 k-mesh, bands at 57 k-points, spin-polarised): 39 s on 16 vCPUs (Intel Xeon).", "Together these used 49 vCPU-minutes."]}}